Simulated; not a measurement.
{"formula": "Tl3La2PuS6", "space_group": "C2/m", "property": "magnetic ground state among collinear orders", "method": {"name": "r²SCAN+rVV10", "program": "dft", "known_error": "On compounds of Ce, Yb and the actinides in our tests, it told rightly whether a magnet has a net moment or is an antiferromagnet in 29 of 41, and gave moments to 30 of 43 that have no magnetic order."}, "notes": ["The moments are spins alone, and a site's is that within a sphere whose radius is about 0.4 of its atom's shortest bond.", "The values with spin–orbit coupling rest on a further run, with no atom moved and the spins started along c. All the others leave it out. A small change in an actinide's spin doesn't show that the coupling matters little.", "A partly filled 5f shell has several states in r²SCAN, and a calculation can end in one that is up to 0.1 eV per atom above the lowest, with another gap and another ranking of the magnetic orders.", "The moments on plutonium are the spins alone, without the orbital moment, which opposes the spin and is usually as large or larger. The real moments on plutonium, and their order, may be quite different, or they may vanish. With five 5f electrons plutonium's real moment is about 1 μB at most, and with six it is zero, so a larger spin here doesn't mean a larger real moment.", "r²SCAN puts the filled 5f levels of plutonium too high and the empty ones too low, so the real gap may be much wider than r²SCAN's.", "With spin–orbit coupling a gap in r²SCAN+rVV10 is usually too narrow, so it needn't be nearer the real one than the gap without."], "caution": "Some of these results are doubtful; see the notes after them.", "structure": {"cell": {"a": 7.298, "b": 12.599, "c": 7.747, "beta": 108.23}, "sites": [["Tl", "2a", 0, 0, 0], ["Tl", "4g", 0, 0.3326, 0], ["La", "4h", 0, 0.1665, 0.5], ["Pu", "2d", 0, 0.5, 0.5], ["S", "4i", 0.2442, 0, 0.7082], ["S", "8j", 0.231, 0.3377, 0.7053]], "relaxed_in": "r²SCAN+rVV10", "starting_structure": "a calculated one from the Alexandria database"}, "values": {"magnetic_order": "antiferromagnetic", "kind_of_order_is_decided_in_this_method": true, "net_moment_μB_per_formula_unit": 0.0, "site_moments_μB": {"Pu": [4.72, -4.72]}, "with_spin_orbit": {"sizes_of_spin_moments_μB": {"Pu": 4.53}}, "without_it_on_the_same_k_points": {"sizes_of_spin_moments_μB": {"Pu": 4.72}}, "list_of_orders": [{"order": "the ground state's order (spins opposed in half of the Pu–Pu pairs at 7.28 Å, all at 7.30 Å and none at 7.75 Å)", "energy_meV_per_magnetic_atom": -2.8}, {"order": "spins opposed in all of the Pu–Pu pairs at 7.28 Å, none at 7.30 Å and all at 7.75 Å", "energy_meV_per_magnetic_atom": -2.6}, {"order": "spins opposed in half of the Pu–Pu pairs at 7.28 Å, all at 7.30 Å and all at 7.75 Å", "energy_meV_per_magnetic_atom": -0.4}, {"order": "spins opposed in all of the Pu–Pu pairs at 7.28 Å, none at 7.30 Å and none at 7.75 Å", "energy_meV_per_magnetic_atom": -0.4}, {"order": "parallel spins", "energy_meV_per_magnetic_atom": 0}]}, "ground_state": {"method": "r²SCAN+rVV10", "program": "dft", "energy_above_hull_meV_per_atom": 9}, "notes_on_the_results": {"notes": ["By their coarse meshes of k-points, the list's energies can be several meV off.", "Spins are opposed in half of the Pu–Pu pairs at 7.28 Å and in all at 7.30 Å. The spins form alternating (110) layers, 6.1 Å apart. With its spins parallel, the net moment is 5.00 μB per formula unit, which counts the spin outside the spheres too.", "This is the lowest state found from six collinear starts. The list's distances and energies, per Pu, are from rougher runs with fewer k-points, on the structure relaxed from parallel spins. With the two compared states relaxed and with the full k-points, this state lies 1.2 meV per Pu below parallel spins. The list leaves out further states, from −0.3 up."]}}